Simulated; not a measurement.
{"formula": "C12H6N2S4", "space_group": "P2_1/c", "property": "electric field gradients and quadrupole couplings", "method": {"name": "r²SCAN+rVV10", "program": "dft", "known_error": "In our tests on 74 crystals, 83 quadrupole couplings of various elements lay typically 10% from the measured ones, and within 25% four times in five, though small ones can be far off."}, "notes": ["The gradients are for atoms at rest. Vzz is the tensor's principal value of largest size. A coupling is the size of eQVzz/h, for the isotope's tabulated quadrupole moment Q (Stone, IAEA, INDC(NDS)-0833, 2021). A site's number counts its element's sites in the structure's order.", "Our tests had no ²H, and no ¹⁴N in a molecule. Where water or a CH₃, NH₃ or NH₄ group turns, a measured coupling is an average, and can be far smaller."], "caution": "Some of these results are doubtful; see the notes after them.", "values": {"sites": {"C1": {"Vzz_1e21_V_per_m2": 2.22, "asymmetry": 0.16}, "C2": {"Vzz_1e21_V_per_m2": 2.01, "asymmetry": 0.2}, "C3": {"Vzz_1e21_V_per_m2": -2.5, "asymmetry": 0.06}, "C4": {"Vzz_1e21_V_per_m2": -1.84, "asymmetry": 0.64}, "C5": {"Vzz_1e21_V_per_m2": -1.96, "asymmetry": 0.37}, "C6": {"Vzz_1e21_V_per_m2": 0.95, "asymmetry": 0.97}, "H1": {"Vzz_1e21_V_per_m2": 2.89, "asymmetry": 0.06, "isotope": "2H", "quadrupole_coupling_size_MHz": 0.2, "highest_NQR_line_MHz": 0.153}, "H2": {"Vzz_1e21_V_per_m2": 2.92, "asymmetry": 0.06, "isotope": "2H", "quadrupole_coupling_size_MHz": 0.202, "highest_NQR_line_MHz": 0.154}, "H3": {"Vzz_1e21_V_per_m2": 2.97, "asymmetry": 0.07, "isotope": "2H", "quadrupole_coupling_size_MHz": 0.206, "highest_NQR_line_MHz": 0.158}, "N": {"Vzz_1e21_V_per_m2": -7.42, "asymmetry": 0.23, "Vzz_axis": "at 57° to its shortest bond (to C)", "isotope": "14N", "quadrupole_coupling_size_MHz": 3.67, "highest_NQR_line_MHz": 2.96}, "S1": {"Vzz_1e21_V_per_m2": 16.6, "asymmetry": 0.83, "isotope": "33S", "quadrupole_coupling_size_MHz": 27.9, "highest_NQR_line_MHz": 15.4}, "S2": {"Vzz_1e21_V_per_m2": 16.5, "asymmetry": 0.53, "isotope": "33S", "quadrupole_coupling_size_MHz": 27.8, "highest_NQR_line_MHz": 14.5}}}, "structure": {"cell": {"a": 5.974, "b": 8.31, "c": 13.195, "beta": 114.46}, "sites": [["C", "4e", 0.0654, 0.1335, 0.3272], ["C", "4e", 0.0935, 0.5142, 0.8838], ["C", "4e", 0.2334, 0.1528, 0.2823], ["C", "4e", 0.285, 0.6056, 0.8823], ["C", "4e", 0.367, 0.7393, 0.43], ["C", "4e", 0.4225, 0.0174, 0.026], ["H", "4e", 0.0243, 0.0544, 0.5772], ["H", "4e", 0.0738, 0.722, 0.1808], ["H", "4e", 0.2538, 0.2519, 0.234], ["N", "4e", 0.4522, 0.159, 0.0796], ["S", "4e", 0.2232, 0.6414, 0.5057], ["S", "4e", 0.4267, 0.5087, 0.8086]], "relaxed_in": "r²SCAN+rVV10", "starting_structure": "a measured one from the Crystallography Open Database"}, "ground_state": {"method": "r²SCAN+rVV10", "program": "dft", "energy_above_hull_meV_per_atom": 269, "magnetic_order": "none"}, "notes_on_the_results": {"notes": ["By Löwdin's projections, N's p orbital along the axis of Vzz holds 1.57 electrons, and the two across it 1.17 each on average. These counts move charge from anions to cations, so they compare only between sites with like neighbours, and to about 0.03 electron. In our tests such counts followed large changes of a gradient, but not always those of about 10%.", "Where the asymmetry is near 1, Vzz's sign and axis say little.", "The remaining notes are on the crystal's structure and ground state.", "In our tests on crystals of molecules, so narrow a gap in r²SCAN+rVV10 was typically 25 to 40% narrower than HSE06's, which may itself be too narrow."]}, "run_times": {"this_property": ["r²SCAN+rVV10 single point with electric field gradients (48 atoms, 72 k-points): 11 s on 16 vCPUs (AMD EPYC).", "r²SCAN+rVV10 single point (48 atoms, 72 k-points): 18 s on 16 vCPUs (AMD EPYC).", "Together these used 7.7 vCPU-minutes."]}}